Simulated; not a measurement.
{"formula": "MgCdO2", "space_group": "R3m", "property": "point defect", "of": {"defect": "N on O's site", "site": ["O", "3a", 0, 0, 0.8858]}, "method": {"name": "HSE06 supercell at one k-point, with the atoms held where r²SCAN left them after a search in PBEsol, and corrected for its size", "program": "VASP 6.6.1, with our DFT code for the band gap and the permittivities, and pydefect 0.10.1 for the correction"}, "notes": ["Each charge's spin was chosen at a k-point that splits degenerate levels, and in PBEsol unless another came close there, so a higher one may be the true one. Only the nearest neighbours are listed, so longer bonds may be left out.", "The remaining notes are on the crystal's structure and ground state.", "The gap of an oxide of Zn, Cd, In or tetravalent Sn in r²SCAN is often half the real one."], "caution": "The crystal's structure or ground state is in some doubt; see the notes after the results.", "structure": {"cell": {"a": 3.37, "c": 17.02}, "sites": [["Mg", "3a", 0, 0, 0], ["Cd", "3a", 0, 0, 0.4965], ["O", "3a", 0, 0, 0.3676], ["O", "3a", 0, 0, 0.8858]], "relaxed_in": "r²SCAN", "starting_structure": "a calculated one from the Alexandria database"}, "values": {"host_band_gap_eV": 2.17, "stable_charges": [1, 0, -1], "transition_levels": [{"charges": "+1/0", "above_valence_band_eV": 0.75, "below_conduction_band_eV": 1.42}, {"charges": "0/-1", "above_valence_band_eV": 1.95, "below_conduction_band_eV": 0.22}]}, "ground_state": {"method": "r²SCAN", "program": "our DFT code", "energy_above_hull_meV_per_atom": 153, "magnetic_order": "none"}, "notes_on_the_results": {"notes": ["Charges from +1 to −1 were calculated, in a supercell of 64 atoms whose images lie 9.6 Å apart. There, at one mean-value k-point, away from Γ, VASP relaxed ten defect structures with PBEsol, and then, with r²SCAN, the best at each charge that the defect held. A relaxation stops, often at its first step in the second functional, once it is predicted to gain under 4 meV more in the first or 8 meV in the second, and that gain is counted. One that runs out of steps may have up to 50 meV left. The size correction (after Kumagai and Oba) uses a static permittivity of 7.1 to 8.0 by axis. Of two sites it is on the one that is lowest at a charge of −1, by 0.26 eV in PBEsol. Its other charges were started only there, and on another site its levels may differ.", "VASP then ran HSE06 on three of the defect's structures and on the perfect cell, with the atoms held. Those are the states that were stable in r²SCAN or might become so, and the hybrid hasn't tested any other charge. The valence-band top is the perfect cell's highest level, moved by r²SCAN's step from its k-point to the true top, and the gap of 2.2 eV is HSE06's by our DFT code.", "As the Fermi level rises through the gap, the defect's charge goes from +1 to 0, then −1. (+1/0) lies 0.75 eV above the valence-band top and 1.42 eV below the conduction-band bottom. (0/−1) lies 1.95 eV above the valence-band top and 0.22 eV below the conduction-band bottom.", "Counting from the valence-band top, the study from r²SCAN's energies, in the same gap, has (+1/0) at 0.90 eV; (0/−1) at 1.98 eV.", "At a charge of −1, it has 1 Mg at 1.96 Å and 3 Cd at 2.12 Å, where O had 1 Mg at 1.94 Å and 3 Cd at 2.17 Å. At a charge of 0, with one unpaired electron and 69% of the atoms' spin on one N, it has 1 Mg at 2.01 Å and 3 Cd at 2.16 to 2.20 Å, where O had 1 Mg at 1.94 Å and 3 Cd at 2.17 Å. At a charge of +1, with two unpaired electrons and 65% of the atoms' spin on one N, it has 1 Mg at 2.06 Å and 3 Cd at 2.24 Å, where O had 1 Mg at 1.94 Å and 3 Cd at 2.17 Å.", "The remaining notes are on the crystal's structure and ground state.", "Another structure of this formula, one from OQMD in space group R-3m, lies 95 meV per atom below the crystal."], "on_the_method": {"known_error": "Only two deep acceptors' levels were checked, which were 0.06 and 0.13 eV deeper than measured."}}, "run_times": {"this_property": ["Our DFT code, r²SCAN single point (4 atoms, 196 k-points): 5 s on 4 vCPUs (Intel Xeon).", "Our DFT code, HSE06 single point (4 atoms, 256 k-points): 11 s on 16 vCPUs (Intel Xeon).", "Our DFT code, r²SCAN single point with band energies (4 atoms, 432 k-points, bands at 4 k-points): 5 s on 4 vCPUs (Intel Xeon).", "Our DFT code, r²SCAN DFPT Γ-point phonons, permittivity and Born charges with their ground state (4 atoms, 500 k-points, further k-points of its own for the field's response): 18 s on 16 vCPUs (Intel Xeon).", "pydefect, finite-size charge corrections, 12 runs: 2 to 4 s each on 4 vCPUs, summing to 32 s.", "Its runs, timed or not, include those on the perfect crystal, and the semilocal search for the defect's structures."]}}